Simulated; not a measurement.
{"title": "Cl* → Cl(g), at a surface Ga atom on GaP(001)-2×4 with mixed dimers", "sort": "desorption of a radical", "process": "epitaxy on GaP from the vapour, or its doping, pretreatment or contamination", "equation": "Cl* → Cl(g)", "surface": "GaP(001)-2×4 with mixed dimers: one Ga–P dimer on a whole layer of paired Ga atoms. It is clean but for the reacting site. The site is the two atoms of one dimer (Ga and P), of which the first bears Cl and the second nothing. The step takes place at the first of those two atoms. In the equation, * marks a group on the surface.", "series": [{"series": "desorption of a radical, as the reaction changes (crystal: GaP; face: (001)-2×4 with mixed dimers; cover of the other sites: none; other atom's group: nothing; at a surface Ga atom)", "what_changes": "the reaction", "here": "Cl* → Cl(g)"}, {"series": "desorption of a radical, as the crystal changes (reaction: Cl* → Cl(g); face: (001)-2×4 with mixed dimers; cover of the other sites: none; other atom's group: nothing)", "what_changes": "the crystal", "here": "GaP, at a surface Ga atom"}, {"series": "desorption of a radical, as the face changes (reaction: Cl* → Cl(g); crystal: GaP; cover of the other sites: none; other atom's group: nothing; at a surface Ga atom)", "what_changes": "the face", "here": "(001)-2×4 with mixed dimers"}], "method": {"slab": "The slab has 7 atomic layers, and was built at the bulk's r²SCAN+rVV10 lattice constants. Its lowest two layers are held, as is the underside's ending of H on three dangling bonds in four. The top's reconstruction and cover were chosen, and weren't tested against others. For this record DFT relaxed all but the 56 held atoms of the slab's 125 (Ga₅₀P₅₀H₂₄Cl), in a periodic cell of 15.38 by 15.38 Å at 90° (2.36 nm²) that is 25 Å high.", "dft": "Plane-wave PAW DFT in our DFT code, with a cutoff of 510 eV (around which the plane waves fade out), the single k-point (0.25, 0.25), Gaussian smearing of 0.02 eV and a dipole correction. Each gas is one molecule in a box, at the same cutoff. Structures were converged on r²SCAN+rVV10's own forces, to 0.03 eV/Å unless a doubt says otherwise, by our optimiser, in which a learned potential only chooses the next point. Each energy is then a single point with a search for lower electronic states, magnetic ones included. The values in HSE06-D3(BJ), rev-vdW-DF2, RPBE and ωB97M-V are such single points on r²SCAN+rVV10's structures, and not those methods' own minima or saddles. RPBE has no dispersion term, so can put a state that dispersion binds, as it does a large adsorbed molecule, far too high.", "search": "Where a state's sites or forms were searched, that was done with the potential PET-MAD (PET-MAD-S 1.6, learned from r²SCAN without spin), with D3(BJ) added. DFT relaxed the lowest few, and its lowest is given, passing over any that were seen to have split or swapped atoms. A lower form may exist.", "warnings": "The optimiser's points go through the program's interface for dynamics, which can warn of a trajectory's energy whenever the search jumps to an unrelated structure. A real change of electronic state at a given structure shows against its single point, and is then listed as a doubt."}, "known_errors": ["Too few measurements were found to check this sort of step. Against the measured barrier to methyl's desorption from GaAs(001), whose face and coverage needn't be ours, r²SCAN+rVV10 was 0.37 eV too low (19% of its size). On the same structures the error was 0.26 eV (13%) in HSE06-D3(BJ), 0.36 eV (18%) in rev-vdW-DF2, 0.74 eV (38%) in RPBE.", "On our structures, mostly of non-metals, VASP's single points repeated 133 of r²SCAN+rVV10's barriers to 0.008 eV on average (1% of their mean size), and 159 reaction energies to 0.012 eV (1%). A finer k-mesh moved such values by under 0.01 eV on average (under 1%), and by 0.17 eV at most.", "Energies are electronic ones, extrapolated to no smearing, with no zero-point, thermal or entropy terms and no spin–orbit coupling. They hold for this slab and coverage, and the slab's size wasn't varied for this case."], "values": [{"quantity": "desorption energy", "definition": "The energy that it takes to break the Ga–Cl bond and carry the radical to the gas, with the surface relaxed before and after. No path between the two was calculated.", "eV": {"r²SCAN+rVV10": 2.8, "HSE06-D3(BJ)": 2.74, "rev-vdW-DF2": 2.73, "RPBE": 2.51}, "agreement": "The slab's 3 methods with dispersion agree on the sign, and span 0.07 eV, or 2% of r²SCAN+rVV10's value. RPBE, without dispersion, has the same sign as r²SCAN+rVV10."}], "states": {"about": "All of these are r²SCAN+rVV10's, unless a key names another method. An atom's number is its place in the cell, and a bonded neighbour is any atom within about 1.3 times the sum of the covalent radii, which at a saddle can be a mere contact. Atoms' moments are Hirshfeld's. A slab's gap and edges are those of the whole thin slab at its k-points, surface states and underside included, so they aren't the material's own. Those points omit Γ, so they can overstate even the slab's gap, and serve only to compare states. The dipole is the whole cell's, and is positive where its positive end is on top.", "each": [{"state": "the surface before", "formula": "Ga₅₀P₅₀H₂₄Cl", "forms_relaxed_by_dft": 2, "bonded_neighbours_Å": {"Ga2": "Cl125 2.19, P3 2.39, Ga11 2.51, Ga10 2.94", "Cl125": "Ga2 2.19"}, "bader_charges_e": {"Ga2": 0.74, "Cl125": -0.62}, "moments_muB": {"cell": 1.0, "Ga10": 0.34, "Ga2": 0.13}, "gap_eV": {"r²SCAN+rVV10": 0.71, "HSE06-D3(BJ)": 1.05}, "band_edges_from_the_vacuum_eV": {"r²SCAN+rVV10": {"highest_filled": -5.19, "lowest_empty": -4.48}, "HSE06-D3(BJ)": {"highest_filled": -5.32, "lowest_empty": -4.26}}, "dipole_e_Å": -0.8, "positions_Å": "Ga2 7.91 6.81 15.10; P3 7.78 9.21 15.14; Ga10 5.56 5.81 13.64; Ga11 9.80 5.87 13.76; Cl125 7.17 5.94 16.97"}, {"state": "the surface after", "formula": "Ga₅₀P₅₀H₂₄", "forms_relaxed_by_dft": 2, "bonded_neighbours_Å": {"Ga2": "P3 2.37, Ga11 2.51, Ga10 2.51"}, "bader_charges_e": {"Ga2": 0.42}, "gap_eV": {"r²SCAN+rVV10": 1.48, "HSE06-D3(BJ)": 1.94}, "band_edges_from_the_vacuum_eV": {"r²SCAN+rVV10": {"highest_filled": -4.89, "lowest_empty": -3.41}, "HSE06-D3(BJ)": {"highest_filled": -5.05, "lowest_empty": -3.11}}, "dipole_e_Å": -0.3, "positions_Å": "Ga2 7.75 6.79 14.72; P3 7.75 9.13 15.11; Ga10 5.62 5.82 13.80; Ga11 9.88 5.84 13.79"}, {"state": "Cl in the gas", "formula": "Cl", "bonded_neighbours_Å": {"Cl1": "none"}, "bader_charges_e": {"Cl1": 0.0}, "moments_muB": {"molecule": 1.0, "Cl1": 1.0}}]}, "run_times": ["relaxations with the learned potential PET-MAD and D3(BJ), 2 runs (124 to 125 atoms): 42 to 48 s each on 8 vCPUs (Intel Xeon).", "r²SCAN+rVV10 relaxation in our DFT code, with the learned potential PET-MAD choosing the steps, 4 runs (124 to 125 atoms): 104 to 1,058 s each on 16 vCPUs (AMD EPYC, Intel Xeon, Intel Xeon 6975P-C).", "r²SCAN+rVV10 single point in our DFT code, with a search for lower electronic states, 4 runs (124 to 125 atoms): 132 to 341 s each on 16 vCPUs (AMD EPYC, Intel Xeon, Intel Xeon 6975P-C).", "rev-vdW-DF2 single point in our DFT code, with a search for lower electronic states, 2 runs (124 to 125 atoms): 164 to 208 s each on 16 vCPUs (AMD EPYC, Intel Xeon).", "RPBE single point in our DFT code, with a search for lower electronic states, 2 runs (124 to 125 atoms): 66 to 211 s each on 16 vCPUs (AMD EPYC).", "HSE06-D3(BJ) single point in our DFT code, with a search for lower electronic states (125 atoms): 33 s on one H100.", "HSE06-D3(BJ) single point in our DFT code, with a search for lower electronic states (124 atoms): 825 s on 16 vCPUs (AMD EPYC).", "a run of our DFT code that needed more memory (124 atoms): 1,163 s on 16 vCPUs (AMD EPYC).", "ωB97M-V single point in our DFT code, with a search for lower electronic states (124 atoms): 1,599 s on 32 vCPUs (AMD EPYC).", "r²SCAN+rVV10 relaxation of a molecule in our DFT code, with the learned potential PET-MAD choosing the steps (1 atoms): 79 s on 8 vCPUs (AMD EPYC).", "r²SCAN+rVV10 single point of a molecule in our DFT code, with a search for lower electronic states (1 atoms): 112 s on 8 vCPUs (AMD EPYC).", "rev-vdW-DF2 single point of a molecule in our DFT code, with a search for lower electronic states (1 atoms): 89 s on 8 vCPUs (AMD EPYC).", "RPBE single point of a molecule in our DFT code, with a search for lower electronic states (1 atoms): 29 s on 8 vCPUs (AMD EPYC).", "HSE06-D3(BJ) single point of a molecule in our DFT code, with a search for lower electronic states (1 atoms): 28 s on 8 vCPUs (AMD EPYC).", "ωB97M-V single point of a molecule in our DFT code, with a search for lower electronic states (1 atoms): 81 s on 8 vCPUs (AMD EPYC)."]}